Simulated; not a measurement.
{"series": "O in place of C at the dislocations of 4H-SiC", "what_changes": "the dislocation", "about": "These values are gathered from the members' own records, and the series may have further members that aren't given here. A pair of members is compared in the methods that have both. The methods disagree on it if two put it in opposite orders, each by more than any stated margin, and it's otherwise too close to tell if one is within that margin. Signs are counted likewise. A percentage is null where the mean size is within the margin. Agreement between methods doesn't show that they're right.", "quantities": [{"quantity": "the binding energy at the best place found, with the Fermi level at mid-gap unless a note says otherwise, in eV (positive for attraction)", "methods_and_checks": ["Plane-wave PAW DFT, on periodic arrays of dislocations 1 to 4 nm apart. r²SCAN relaxed the structures, and the other methods are single points. This kind of calculation missed its small check against measurements. In Si, r²SCAN binds neutral O 44% and neutral B 90% more strongly than measured, and neutral Au 53% more weakly, though measurements average over sites. A weaker check of sites, mostly against images of nitride alloys, passed with 9 of 10: in eight cases in GaN, AlN and diamond (four from one experiment) r²SCAN puts the solute on the observed side of the core, as its size alone would, and in GaN it picks the dislocation that gathers more Al, but not the one that gathers more Mg. Binding energies in other hosts, and the charge levels, are unchecked."], "members": [{"member": "basal 30° Shockley partial (C core)", "note": "Its charge is 0 at the core and +2 in the perfect crystal.", "r²SCAN": 3.8, "HSE06": 3.39, "dielectric-dependent r²SCAN hybrid": 3.77}, {"member": "basal 30° Shockley partial (Si core)", "note": "Its charge is +1 at the core and +2 in the perfect crystal.", "r²SCAN": 0.63, "HSE06": 0.48, "dielectric-dependent r²SCAN hybrid": 0.64}, {"member": "basal 90° Shockley partial (C core; double period)", "note": "Its charge is 0 at the core and +2 in the perfect crystal.", "r²SCAN": 3.18, "HSE06": 2.78, "dielectric-dependent r²SCAN hybrid": 3.13}, {"member": "basal 90° Shockley partial (C core; single period)", "note": "Its charge is 0 at the core and +2 in the perfect crystal. Its record lists doubts.", "r²SCAN": 3.38, "HSE06": 2.99, "dielectric-dependent r²SCAN hybrid": 3.33}, {"member": "basal 90° Shockley partial (Si core; double period)", "note": "Its charge is 0 at the core and +2 in the perfect crystal.", "r²SCAN": 1.13, "HSE06": 0.86, "dielectric-dependent r²SCAN hybrid": 1.04}, {"member": "basal 90° Shockley partial (Si core; single period)", "note": "Its charge is +1 at the core and +2 in the perfect crystal. Its record lists doubts.", "r²SCAN": 1.21, "HSE06": 1.01, "dielectric-dependent r²SCAN hybrid": 1.17}, {"member": "Frank partial of vacancy type (C core)", "note": "Its charge is 0 at the core and +2 in the perfect crystal. Its record lists doubts.", "r²SCAN": 2.56, "HSE06": 2.29, "dielectric-dependent r²SCAN hybrid": 2.56}, {"member": "Frank partial of vacancy type (Si core)", "note": "Its charge is 0 at the core and +2 in the perfect crystal.", "r²SCAN": 1.79, "HSE06": 1.49, "dielectric-dependent r²SCAN hybrid": 1.61}, {"member": "threading edge (a-type) dislocation", "note": "Its charge is 0 at the core and +2 in the perfect crystal. In r²SCAN the clean cell would itself take up charge at that Fermi level, so the neutral line isn't the true reference there. Its record lists other doubts.", "r²SCAN": 4.82, "HSE06": 4.58, "dielectric-dependent r²SCAN hybrid": 4.79}], "agreement": {"margin": 0.03, "all methods": {"on_each_member's_sign": {"agree": 9, "disagree": 0}, "on_each_pair's_order": {"agree": 36, "disagree": 0}}, "HSE06 against r²SCAN": {"on_each_member's_sign": {"agree": 9, "disagree": 0}, "on_each_pair's_order": {"agree": 36, "disagree": 0}, "mean_difference": -0.292, "mean_absolute_difference_as_percent_of_the_mean_size": 11.7, "mean_absolute_difference_in_changes_between_members_as_percent_of_their_mean_size": 6.5}, "dielectric-dependent r²SCAN hybrid against r²SCAN": {"on_each_member's_sign": {"agree": 9, "disagree": 0}, "on_each_pair's_order": {"agree": 36, "disagree": 0}, "mean_difference": -0.0511, "mean_absolute_difference_as_percent_of_the_mean_size": 2.1, "mean_absolute_difference_in_changes_between_members_as_percent_of_their_mean_size": 3.6}}}]}